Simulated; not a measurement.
{"capacitor": "A film of wurtzite GaN (0001), 8 cation planes thick, at the polar bulk's lattice, between Zr(0001) electrodes", "model": "It's a periodic stack at 0 K, which starts as one domain with abrupt, coherent interfaces, though the search may move their outermost anions. One slab of the electrode joins the film's top to the next image's bottom, which shorts the capacitor. The cell's area is 8.8 Å², each plane has 1 of the film's cations, and the electrodes are strained onto it. Unless a change is named, the film starts stoichiometric, in whole bilayers. Polarisation is counted from the flat, layered form's, so it points to the metal-polar face.", "method": "Plane-wave PAW DFT in VASP 6.6.1 at 520 eV, with 16 irreducible k-points, Gaussian smearing of 0.15 eV and no spin. For each face the learned potential PET-MAD proposed structures, from a basin-hopping search of the registry and the outermost atoms' places, at one orientation of the electrode. The whole stack's atoms and its third cell vector were then relaxed in r²SCAN+rVV10, with PET-MAD proposing the steps. Every other method is a single point on that structure. A barrier is the distance from the Fermi level to the film's band edge, extrapolated to its outermost cations along the straight line of the electrostatic potential at its middle's atoms, whose slope is the field. In a polar (001) fluorite that line is fitted with a tail from each face, which falls to 31% a plane, so its field is the one that the middle would have without the faces' distortions. r²SCAN+rVV10's edges are those of a crystal that repeats the film's middle, on a Γ-centred mesh and without spin–orbit coupling. Each other method's edges are those, moved by its difference from r²SCAN+rVV10 in the bulk. r²SCAN+rVV10, PBEsol, LDA and RPBE, whose gaps are too small, are each self-consistent in the whole stack. The values with HSE06's edges keep r²SCAN+rVV10's potential and Fermi level in the stack. The polarisation is the Berry phase of the crystal that repeats the middle, and the displacement field adds the electrons' response to the film's field, by PBEsol's optical permittivity. A layer's offset is null where it lacks a fifth or more of the bulk's anions. A contact is a pair within 1.2 times the sum of its covalent radii, and isn't a bond where anions lie between two metals.", "known_errors": "These ideal interfaces miss our marks against measured ones, which are rough, oxidised and full of defects. Our 52 barriers with HSE06's edges are a mean of 0.6 eV (28%) off, counting three that we couldn't calculate as wholly wrong, and their changes between electrodes 0.47 eV (94%), with 71% of signs right. In GaN the Fermi level always came out too near the valence band, by up to 1.2 eV. In our own tests, HSE06 in the whole stack differed from its edges alone by a mean of 0.15 eV, and by up to 0.7 (25%). An electrode twice as thick moved two stacks' barriers by up to 0.07 eV (3%), and Quantum ESPRESSO matched VASP's PBEsol barriers to a mean of 0.01 eV (under 1%). The barriers' changes on switching also miss our mark. Eight are a mean of 0.7 eV (130%) from measured ones, which is worse than guessing no change. SrRuO₃'s screening length on BaTiO₃ is 2.1 and 3.4 times two measured ones. An electrode twice as thick moved two stacks' changes by 0.05 eV (14 and 10%). Faces of nearly the same energy can have very different barriers, and the search can miss a lower one. Between HfO₂, Hf₀.₅Zr₀.₅O₂ and ZrO₂ on one electrode, beyond the usual shift between those films, 30% of the barriers differed by over 0.25 eV (14% of their mean), and the worst by 2.5 eV, which can reverse the change on switching. So such a difference may come from the face that was found, and not from the film or electrode.", "numerical_checks": "The relaxation took 8 DFT points, and left a largest force of 0.022 eV/Å. A single point with spin ended with no moment over 0.05 µB. A finer k-mesh moves PBEsol's barriers by up to 0.031 eV (1.6% of its gap), and the voltage across the film from 1.174 to 1.141 V (by 3%).", "doubts": ["Some of these results are doubtful; see the notes after them."], "the_film's_bulk": {"lattice": "stress-free", "atoms_in_its_cell": 4, "that_cell's_r²SCAN+rVV10_edges_A": [3.181, 3.181, 5.181], "angles_deg": [90.0, 90.0, 120.0], "gaps_eV": {"r²SCAN+rVV10": 2.32, "PBEsol": 1.91, "LDA": 1.96, "RPBE": 2.01, "TASK": 3.0, "HSE06": 3.25}, "the_polar_phase's_r²SCAN+rVV10_polarisation_across_the_film_uC_per_cm2": 133.9, "its_PBEsol_optical_permittivity": 5.9}, "the_electrodes": {"crystal": "hcp Zr", "face": "Zr(0001)", "r²SCAN+rVV10_bulk_a_b_c_A": [3.236, 3.236, 5.14], "principal_strains_to_fit_the_film_percent": [-1.7, -1.7], "atomic_planes": 4, "atoms_in_its_first_plane": {"Zr": 1}}, "on_switching": {"about": "The downward state is the upward one inverted. Each polarity has its own lowest interfaces, so these include any change in their bonding or registry, which a real electrode may not follow. The effective screening length is ε₀ times the barrier's change over the displacement field's, and is negative where that bonding outweighs the imperfect screening.", "either_electrode": {"electron_barrier_with_the_polarisation_pointing_away_less_towards_it_eV": {"r²SCAN+rVV10": -1.32, "PBEsol": -1.17, "LDA": -1.17, "RPBE": -1.2, "the_methods_agree_in_sign": "yes", "PBEsol_on_a_finer_k-mesh": -1.14}, "r²SCAN+rVV10_effective_screening_length_A": -0.041}}, "polarised_upwards": {"outcome": "It stays polar, with 102% of the bulk's polarisation across its middle.", "between_the_outermost_cation_planes_A": 18.06, "barriers_at_the_bottom_and_top_eV": {"HSE06's edges on r²SCAN+rVV10's line-up": {"for_electrons": [0.89, 2.21], "for_holes": [2.33, 1.01]}, "r²SCAN+rVV10": {"for_electrons": [0.52, 1.84], "for_holes": [1.76, 0.45]}, "PBEsol": {"for_electrons": [0.31, 1.49], "for_holes": [1.57, 0.39]}, "LDA": {"for_electrons": [0.37, 1.54], "for_holes": [1.57, 0.4]}, "RPBE": {"for_electrons": [0.36, 1.57], "for_holes": [1.62, 0.42]}, "PBEsol_on_a_finer_k-mesh": {"for_electrons": [0.34, 1.48], "for_holes": [1.54, 0.4]}}, "upward_field_in_the_film_MV_per_cm": {"r²SCAN+rVV10": 7.3, "PBEsol": 6.5, "LDA": 6.5, "RPBE": 6.7}, "r²SCAN+rVV10_in_the_middle": {"upward_polarisation_of_its_structure_at_no_field_uC_per_cm2": 137.0, "upward_displacement_field_uC_per_cm2": 140.8, "strain_across_the_film_percent": 0.1}, "r²SCAN+rVV10_cation_planes_from_the_bottom": {"height_A": [0.0, 2.59, 5.18, 7.77, 10.37, 12.96, 15.58, 18.06], "cations'_offset_above_their_layer's_anions_A": [3.47, 0.65, 0.66, 0.65, 0.66, 0.65, 0.69, -3.57], "that_offset_in_the_bulk_A": [0.64, 0.64, 0.64, 0.64, 0.64, 0.64, 0.64, 0.64], "states_at_the_Fermi_level_per_eV_and_cation": [0.12, 0.01, 0.0012, 0.00054, 0.0014, 0.0089, 0.043, 0.16], "cations'_mean_Bader_charge_e": [-0.13, 1.61, 1.62, 1.62, 1.62, 1.62, 1.25, -0.61]}, "r²SCAN+rVV10_interfaces": {"bottom": {"outermost_cations_to_the_electrode's_first_plane_A": 2.18, "that_plane's_buckling_A": 0.0, "outermost_non-metals'_heights_beyond_those_cations_A": {"N": [3.47]}, "contacts_from_the_film_to_the_electrode": [{"pair": "N–Zr", "per_nm2": 68.5, "shortest_and_mean_A": [2.23, 2.25]}, {"pair": "Ga–Zr", "per_nm2": 34.2, "shortest_and_mean_A": [2.84, 2.85]}], "this_face_has_reacted": "The electrode took 1 of the film's N in each cell, against 1 of its cations in a plane.", "Bader_charge_of_the_electrode's_nearer_half_e_per_nm2": 27.65, "outermost_non-metals'_mean_Bader_charges_e": {"N": -1.91}, "search": "Of 192 structures relaxed on PET-MAD, no other was distinct and low enough to try in DFT."}, "top": {"outermost_cations_to_the_electrode's_first_plane_A": 2.29, "that_plane's_buckling_A": 0.0, "outermost_non-metals'_heights_beyond_those_cations_A": {"N": [3.57]}, "contacts_from_the_film_to_the_electrode": [{"pair": "N–Zr", "per_nm2": 68.5, "shortest_and_mean_A": [2.23, 2.24]}, {"pair": "Ga–Zr", "per_nm2": 34.2, "shortest_and_mean_A": [2.92, 2.94]}], "the_film_is_reconstructed_here": "Its outermost cations lie up to 1.8 Å from the bulk's sites.", "this_face_has_reacted": "The electrode took 1 of the film's N in each cell, against 1 of its cations in a plane.", "Bader_charge_of_the_electrode's_nearer_half_e_per_nm2": 27.96, "outermost_non-metals'_mean_Bader_charges_e": {"N": -1.92}, "search": "Of 192 structures relaxed on PET-MAD, no other was distinct and low enough to try in DFT."}}, "r²SCAN+rVV10_structure": {"formula": "Ga8N8Zr4", "cell_A": [[3.181, 0.0, 0.0], [-1.591, 2.755, 0.0], [-1.985, 1.141, 30.43]], "atoms_x_y_z_A": "Zr 3.06 0.05 -4.78; N 1.49 0.97 -3.47; Zr -0.09 1.89 -2.18; Ga 3.07 0.07 0.00; N 3.06 0.08 1.94; Ga 1.47 1.00 2.59; N 1.46 1.01 4.53; Ga 3.05 0.09 5.18; N 3.05 0.08 7.12; Ga 1.46 1.00 7.77; N 1.46 0.99 9.71; Ga 3.05 0.07 10.37; N 3.06 0.07 12.30; Ga 1.47 0.99 12.96; N 1.47 0.98 14.89; Ga 3.06 0.06 15.58; Ga 3.04 0.06 18.06; Zr 1.41 0.99 20.36; N -0.17 1.91 21.63; Zr 3.03 0.07 22.94"}}, "notes_on_the_results": {"doubts": ["In this stack, the bottom electrode's planes 1 and 2, counted from the film, slid over the next by up to 1.8 Å, out of its crystal's stacking.", "In this stack, the top electrode's planes 1 and 2, counted from the film, slid over the next by up to 1.8 Å, out of its crystal's stacking.", "In this stack, the bottom face reacted in the search and isn't abrupt, as the electrode took 1 of the film's N in each cell, against 1 of its cations in a plane.", "In this stack, the top face reacted in the search and isn't abrupt, as the electrode took 1 of the film's N in each cell, against 1 of its cations in a plane."]}, "run_times": ["r²SCAN+rVV10 relaxation of the film's bulk crystal in VASP (4 atoms): 376 s on 32 vCPUs (AMD EPYC).", "r²SCAN+rVV10, PBEsol, LDA, RPBE, TASK band edges of the film's bulk crystal in VASP (4 atoms): 32 s on 32 vCPUs (AMD EPYC).", "HSE06 band edges of the film's bulk crystal in VASP (4 atoms): 191 s on 32 vCPUs (AMD EPYC).", "r²SCAN+rVV10 Berry phases and PBEsol optical permittivity of the film's bulk crystal in VASP (4 atoms): 230 s on 32 vCPUs (AMD EPYC).", "r²SCAN+rVV10 relaxation of an electrode's bulk crystal in VASP (2 atoms): 716 s on 16 vCPUs (AMD EPYC).", "search for an interface's structure with the learned potential PET-MAD, 2 runs (12 atoms): 61 to 68 s each on 32 vCPUs (AMD EPYC, Intel Xeon).", "first relaxation of a capacitor with the learned potential PET-MAD (20 atoms): 15 s on 8 vCPUs (AMD EPYC).", "r²SCAN+rVV10 relaxation of a capacitor in VASP, with steps from PET-MAD (20 atoms): 866 s on 32 vCPUs (AMD EPYC).", "r²SCAN+rVV10 single point of a capacitor in VASP, with Bader charges by critic2 (20 atoms): 172 s on 32 vCPUs (AMD EPYC).", "PBEsol, LDA, RPBE single points of a capacitor in VASP (20 atoms): 113 s on 32 vCPUs (Intel Xeon).", "PBEsol single point of a capacitor in VASP (20 atoms): 102 s on 32 vCPUs (Intel Xeon).", "r²SCAN+rVV10 single point of a capacitor with spin in VASP (20 atoms): 384 s on 32 vCPUs (Intel Xeon).", "single points of a capacitor in VASP, with no result: 202 s on 32 vCPUs (AMD EPYC).", "r²SCAN+rVV10 band edges and Berry phase of a crystal that repeats the film's middle in VASP (4 atoms): 49 s on 32 vCPUs (AMD EPYC)."]}